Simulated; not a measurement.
{"formula": "Ca2Ge", "space_group": "Pnma", "property": "point defect", "of": {"defect": "Y on Ca's site", "site": ["Ca", "4c", 0.1531, 0.25, 0.5757]}, "method": {"name": "HSE06 supercell at one k-point, with the atoms held where r²SCAN left them after a search in PBEsol, and corrected for its size", "program": "VASP 6.6.1, with our DFT code for the band gap and the permittivities, and pydefect 0.10.1 for the correction", "known_error": "Twenty donors' levels were 0.13 eV from measured ones on average, but the eight deeper than 0.1 eV were 0.3 off and the worst 1.2."}, "notes": ["Charges from +1 to −1 were calculated, in a supercell of 48 atoms whose images lie 11.8 Å apart. There, at one mean-value k-point, away from Γ, VASP relaxed eleven defect structures with PBEsol, and then, with r²SCAN, the best at each charge that the defect held. A relaxation stops, often at its first step in the second functional, once it is predicted to gain under 4 meV more in the first or 8 meV in the second, and that gain is counted. One that runs out of steps may have up to 50 meV left. The size correction (after Kumagai and Oba) uses a static permittivity of 23 to 27 by axis. Of two sites it is on the one that is lowest at a charge of +1, by 0.27 eV in PBEsol. Its other charges were started only there, and on another site its levels may differ.", "Only the nearest neighbours are listed, so longer bonds may be left out.", "A shallow level's depth isn't the hybrid's own, since the model takes its mass and permittivity from the study in r²SCAN."], "caution": "Some of these results are doubtful; see the notes after them.", "structure": {"cell": {"a": 7.654, "b": 4.832, "c": 9.015}, "sites": [["Ca", "4c", 0.0188, 0.25, 0.1768], ["Ca", "4c", 0.1531, 0.25, 0.5757], ["Ge", "4c", 0.2536, 0.25, 0.8966]], "relaxed_in": "r²SCAN", "starting_structure": "a calculated one from the Materials Project"}, "values": {"host_band_gap_eV": 0.74, "stable_charges": [1, 0], "transition_levels": [{"charges": "+1/0", "above_valence_band_eV": 0.74, "below_conduction_band_eV": 0.0, "kind": "shallow donor"}]}, "ground_state": {"method": "r²SCAN", "program": "our DFT code", "energy_above_hull_meV_per_atom": 0, "magnetic_order": "none"}, "notes_on_the_results": {"notes": ["VASP then ran HSE06 on two of the defect's structures and on the perfect cell, with the atoms held. Those are the states that were stable in r²SCAN or might become so, and the hybrid hasn't tested any other charge. The valence-band top is the perfect cell's highest level, moved by r²SCAN's step from its k-point to the true top, and the gap of 0.7 eV is HSE06's by our DFT code.", "As the Fermi level rises through the gap, the defect's charge goes from +1 to 0. (+1/0) is shallow: no deeper state of its electron was found, and a hydrogen-like model with a calculated band mass of 0.31 free-electron masses binds it by under 0.01 eV. No negative state was found to be stable in the gap.", "Counting from the valence-band top, the study from r²SCAN's energies, in the same gap, has (+1/0) shallow, under 0.01 eV from the conduction-band bottom by a hydrogen-like model.", "At a charge of +1, it has 4 Ge at 2.90 to 2.93 Å and 7 Ca at 3.55 to 3.66 Å, where Ca had 4 Ge at 2.99 to 3.07 Å and 7 Ca at 3.54 to 3.63 Å.", "At a charge of −1 the extra electrons spread widely from each of the search's usual starting structures that settled in PBEsol, whose conduction band lies too low. So four distorted starting structures were relaxed again at a k-point where that band lies 0.23 eV higher. None gave a settled structure with those electrons localised in the gap. A DX centre isn't ruled out.", "Another form of this crystal is 1 meV per atom lower, so this one may be unstable to a distortion that this supercell can't hold.", "The remaining notes are on the crystal's structure and ground state.", "At its size, the gap in r²SCAN is typically 20 to 40% too narrow, by our tests, and can be under half the real one."]}, "run_times": {"this_property": ["Our DFT code, r²SCAN single point (12 atoms, 45 k-points): 9 s on 4 vCPUs (AMD EPYC).", "Our DFT code, HSE06 single point with band energies (12 atoms, 54 k-points, bands at 3 k-points): 2.9 min on 16 vCPUs (AMD EPYC).", "Our DFT code, r²SCAN single point with band energies (12 atoms, 72 k-points, bands at 4 k-points): 10 s on 4 vCPUs (AMD EPYC).", "Our DFT code, r²SCAN DFPT Γ-point phonons, permittivity and Born charges with their ground state (12 atoms, 120 k-points, further k-points of its own for the field's response): 1.8 min on 16 vCPUs (AMD EPYC).", "pydefect, finite-size charge corrections, 11 runs: 2 s each on 4 vCPUs, summing to 22 s.", "Its runs, timed or not, include those on the perfect crystal, and the semilocal search for the defect's structures."]}}